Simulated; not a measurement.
{"film": "amorphous InGaZnO₄ (cooled at 3 K/ps)", "defect": "one added F", "series": "Added F atoms in amorphous InGaZnO₄ (cooled at 3 K/ps), from site to site", "method": "Plane-wave PAW DFT in our DFT code, at the one k-point (¼, ¼, ¼) and at the film's own fixed lattice. r²SCAN found the structures, with the middle of a smooth cutoff at 330 eV in the searches and then at 540 eV. HSE06, DD-PBE0 and HISS are single points at those structures, at 510 eV. DD-PBE0 has 1/ε∞ = 0.275 of exact exchange, by the film's calculated ε∞, and HISS is a double range-separated hybrid. An even number of electrons was relaxed without spin, and then tested for a lower magnetic state in r²SCAN, but not in the hybrids. \"HSE06, relaxed\" is no single point, but has each structure converged again in HSE06. At each charge DFT relaxed starting structures about the site. Where a first round of those gave a form of the wanted sort, with an even number of electrons, a learned potential proposed more. The lowest form of that sort was taken, which needn't be the lowest in the cell. Where hops were searched, it then settled, step by step, into any lower minimum that it reaches with its charge kept, either over less than 0.2 eV or, if that minimum is no hop away, by a way no higher than its lowest hop. The film wasn't annealed about it. Only the ion F⁻ was searched, between the film's atoms or in the place of an O that it pushes out. The first starts lay within about 3.5 Å of the chosen O, and were followed wherever they relaxed to. A formation energy has the Fermi level at the same method's conduction edge, counts F from ½F₂ at rest, and has Kumagai and Oba's correction for a charge's images. The edges are from a 2×2×2 mesh through Γ. Electrons that spread over more than a quarter of the atoms are the band's, and give no value. Atoms' charges and spins, lengths and harmonic wavenumbers are r²SCAN's, the last with all but the defect's own atoms held. A free energy adds the ideal gases, those atoms' modes and an O₂'s spin states, less the chosen O's three modes for each O of the film that those atoms include or replace, and no other change in the film's vibrations or edges. To see whether the glass itself had relaxed, each of r²SCAN's forms was undone and relaxed, which can miss a gain. A form one hop away wasn't, and may include one. It's the end of a hop that was recorded, and others may end lower. In, Ga and Zn count as bonded to O, F or N within 2.65, 2.35 and 2.5 Å, and to Cl within 0.35 more. Two anions are bonded within 2.1 Å, or 2.3 with Cl. A metal's count of O leaves out an added O₂. Its bond to O is broken or made if it passes that length by 0.15 Å on both sides. Coordinates are in Å from the middle of the defect's anions, or from the O that has most of a lone hole, as are a form's distances to the chosen site and to other forms. The film's change leaves out any atom that is added or taken out, with its bonds.", "film's_making": "The film is modelled by 8 cubic, periodic and stoichiometric cells of 168 atoms, with no surface and no hydrogen of their own. A learned potential cooled each from a melt, at 3 K/ps from 1,900 to 700 K, at no pressure. r²SCAN relaxed the cells to zero pressure, though a cube keeps a shear stress of about 1 GPa, and aged them: it put a vacancy (neutral, and +2) or a proton at each O, or a hydride beside each metal atom, relaxed, undid that and relaxed again, and kept any form that was over 0.04 eV lower with no O–O or metal–metal bond. A wider search can still find lower ones. A sputtered or ALD film isn't made so, and its structure may differ.", "known_errors": "At 30 sites of ten such defects in three compositions, r²SCAN's search was repeated with up to twice the starts and other random shakes. Of their 55 forms, 51 kept their energy within 0.05 eV. The other four differed by 0.3 to 0.5 eV (20 to 35% of r²SCAN's mean gap), two each way, so a search can miss a lower form. In cells four times as large, relaxed again in r²SCAN at the lower cutoff and with no new search, 55 formation energies moved by 0.13 eV, and 39 levels by 0.12 (root mean squares; both about 9% of that gap). Those of charged added O, of two holes and of two trapped electrons moved by up to 0.5. At the same structures, 16 r²SCAN levels differed in VASP by 0.04 eV, and 47 formation energies by 0.08 (root mean squares; 3 and 6% of that gap).", "lab_check": "No energy or level of this defect in an amorphous film was compared with a measurement, so those and their trends with composition are unchecked. In crystals, the enthalpies of making ZnF₂ and GaF₃ from their metals' oxides and F₂, with O₂ given off, were compared with measured ones, at 298 K and with r²SCAN's harmonic modes. HSE06's were 2.5% off (0.05 eV for each F; a root mean square), within our bar of 0.2 eV, r²SCAN's and DD-PBE0's 3%, and HISS's 6%. HSE06's gap of amorphous InGaZnO₄ is 21% under measured ones, and DD-PBE0's and HISS's are 8 to 9% over.", "cell": {"atoms": "In24 Ga24 Zn24 O96", "side_Å": 12.76, "film's_density_g/cm³": 5.88}, "site": "cell 4, site 108, an O that was chosen at random, apart from its cell's others", "cell's_gap_eV": {"r²SCAN": 1.55, "HSE06": 2.65, "DD-PBE0": 3.59, "HISS": 3.59, "HSE06, relaxed": 2.69}, "calculated_static_permittivity_in_the_correction": 12.8, "charges": [{"charge": "−1", "starting_structures": "45", "it_is": "a fluoride ion", "its_anions": [{"atom": "F", "its_metals_(and_how_many_O_each_has)": "Zn at 1.96 Å (4 O), Zn at 2.02 Å (4 O), Ga at 2.28 Å (4 O)", "Bader_charge_e": -0.8}], "from_the_chosen_site_Å": 4.73, "film's_change": {"furthest_move": "Zn by 0.96 Å", "move_over_0.5_Å": "2 Zn and 2 O", "bonds_broken": "2 Zn–O", "bonds_made": "1 Ga–O and 2 Zn–O"}, "atoms_within_3.5_Å_xyz": "F 0.00 0.00 0.00; Zn 0.55 0.16 1.88; Zn -0.69 -0.99 -1.62; Ga 0.56 1.93 -1.08; O -0.67 1.01 -2.15; O 0.41 -2.05 1.38; O 0.77 2.26 0.80; Ga 1.63 -2.37 0.03; O 2.08 1.10 -1.70; O 1.11 -2.09 -1.74; O -1.78 -2.47 -0.85; Ga -1.29 -2.74 1.00; O -3.16 0.17 -0.58; Zn -2.30 1.75 -1.50; O -0.87 0.15 3.15; Zn 2.65 -0.74 -1.84; O 2.45 0.54 2.17; O 3.09 -1.28 0.07; O -2.58 -1.62 1.69", "its_own_atoms'_wavenumbers_cm⁻¹": [462, 300, 99], "formation_energy_eV": {"r²SCAN": -2.72, "HSE06": -2.62, "DD-PBE0": -3.05, "HISS": -3.19, "HSE06, relaxed": -2.64}, "of_which_the_images'_correction_in_r²SCAN_eV": 0.08, "to_add_for_a_free_energy_eV": {"against": "1 bar of F₂", "100 °C": 0.31}}], "notes": ["At charge −1, the film doesn't go back once the defect is undone, but in r²SCAN stays 0.12 eV over where it began."], "note_on_the_runs": "A run of rough relaxations has up to four, with the time of all and the steps of the longest.", "run_times": ["rough r²SCAN relaxations of a search, in our DFT code, 13 runs (168 to 169 atoms): 290 to 942 s each on 4 vCPUs (AMD EPYC, Intel Xeon).", "relaxations with a learned potential, and not DFT (169 atoms): 7 s on one shared H100.", "r²SCAN relaxation and single point, in our DFT code, 3 runs (168 to 169 atoms): 153 to 243 s each on 8 vCPUs (AMD EPYC).", "single points in HSE06, DD-PBE0, HISS, with the search for lower states, in our DFT code (169 atoms): 41 s on one H100.", "HSE06 relaxation and single point, in our DFT code (169 atoms): 40 s on one H100.", "r²SCAN force constants by finite differences, in our DFT code, 2 runs (168 to 169 atoms): 195 to 287 s each on 8 vCPUs (AMD EPYC).", "the molecule F₂ in each method, with its modes, in our DFT code (2 atoms): 213 s on 8 vCPUs (Intel Xeon).", "rough r²SCAN relaxations of a search, in our DFT code (168 atoms): 49 s on 8 vCPUs (AMD EPYC).", "single points in HSE06, DD-PBE0, HISS, with the search for lower states, in our DFT code (168 atoms): 43 s on one H200.", "HSE06 relaxation and single point, in our DFT code (168 atoms): 19 s on one H200.", "single points in r²SCAN, HSE06, DD-PBE0, HISS, with the search for lower states, in our DFT code (168 atoms): 173 s on one H200.", "single points in HSE06, with the search for lower states, in our DFT code (168 atoms): 38 s on one H200."]}